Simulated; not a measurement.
{"formula": "HfGeO4", "space_group": "I4_1/a", "property": "a first look at the mean thermal expansion and, from orthorhombic up, each axis's", "method": {"name": "quasi-harmonic phonons in a learned potential, starting from the crystal as relaxed in r²SCAN", "program": "the learned potential PET-OMat", "settings": {"potential": "PET-OMat"}, "run_in": "PET-OMat", "by_quantity": ["bulk modulus: PET-OMat, Reuss's bound at 300 K, on a structure that the potential relaxed and DFT didn't", "Grüneisen parameter: PET-OMat, quasi-harmonic to first order, on a structure that the potential relaxed and DFT didn't, at 300 K", "heat capacity: PET-OMat, quasi-harmonic to first order, at constant pressure, on a structure that the potential relaxed and DFT didn't, at 300 K", "linear thermal expansion: PET-OMat, quasi-harmonic to first order, on a structure that the potential relaxed and DFT didn't, at 300 K; a mean over directions", "mean linear thermal expansion: PET-OMat, quasi-harmonic to first order, on a structure that the potential relaxed and DFT didn't; a mean over directions"], "in_general": "The potential, not DFT, relaxes the crystal, whose phonons are calculated with it pulled and pushed. Grüneisen's relation gives the expansion, at the volume of 0 K. A potential's phonons can change erratically with strain. Which axis expands most is often wrong. The potential gives the forces and stresses. Our own scripts relax the crystal and take its compliance and force constants by finite differences, phonopy interpolates those, and the scripts sum over the modes.", "caveats": ["This first-order formula was chosen here over the full quasi-harmonic one because it matched measured expansions better, and this crystal may have been among those compared."]}, "caution": "Some of these results are doubtful; see the notes after them.", "structure": {"origin_choice": 2, "cell": {"a": 4.854, "c": 10.52}, "sites": [["Hf", "4a", 0, 0.25, 0.125], ["Ge", "4b", 0, 0.25, 0.625], ["O", "16f", 0.1725, 0.0183, 0.2933]], "relaxed_in": "r²SCAN", "starting_structure": "a measured one from the Crystallography Open Database"}, "values": {"mean_linear_thermal_expansion_at_300_K_by_a_learned_potential_in_10⁻⁶/K": 5.6, "mean_linear_thermal_expansion_from_300_to_1000_K_by_a_learned_potential_in_10⁻⁶/K": 6.9, "mean_Grüneisen_parameter_at_300_K_by_a_learned_potential": 1.2, "thermal_pressure_coefficient_at_300_K_by_a_learned_potential_in_MPa/K": 3.46, "Reuss_bulk_modulus_at_300_K_by_a_learned_potential_in_GPa": "204.6 (and 212.8 at 0 K without vibrations)", "heat_capacity_at_constant_pressure_at_300_K_by_a_learned_potential_in_J/(K·mol_of_atoms)": 18.5, "thermal_expansion_along_a_at_300_K_by_a_learned_potential_in_10⁻⁶/K": 4.0, "thermal_expansion_along_b_at_300_K_by_a_learned_potential_in_10⁻⁶/K": 4.0, "thermal_expansion_along_c_at_300_K_by_a_learned_potential_in_10⁻⁶/K": 8.7}, "notes_on_the_results": {"notes": ["Thermal expansion, quasi-harmonic to first order, in the learned potential PET-OMat, which learned PBE. The potential itself relaxed the crystal, to 10.55 Å³ per atom, and every value here is for that structure, which DFT didn't relax. The phonons are on a dense mesh, with the crystal pulled and pushed a little. The axes are those of its cell in I4_1/a, with a = 4.89 and c = 10.58 Å. The values along them are very unsure: the length of our pulls alone can part two equivalent directions by 10 × 10⁻⁶/K, as it did when hcp Zr was treated as orthorhombic. It leaves out electrons, spins, defects, melting and other changes of phase, and any anharmonicity beyond the modes' shift with strain.", "At 300 K the mean linear coefficient is 5.6 × 10⁻⁶/K: 4.0 across c and 8.7 along c. The mean coefficient is 2.1 at 100 K, 4.2 at 200 K, 6.3 at 400 K, 6.8 at 500 K, 7.2 at 700 K, 7.5 at 1000 K and 7.6 at 1300 K, and averages 6.9 from 300 to 1000 K. The modes and the stiffness are kept as at 0 K, so a real crystal's coefficient usually rises further when hot.", "At 300 K the coefficient is the mean Grüneisen parameter, 1.20, times the heat capacity, 2.88 J/(K cm³), over three times the bulk modulus, 207.2 GPa by Reuss's bound, all at the volume that zero-point motion gives at 0 K. The first two multiply to the thermal pressure coefficient, by which the pressure rises at fixed volume: 3.46 MPa/K.", "The lowest third of the modes, at 164 cm⁻¹ on average and with 45% of their kinetic energy on Hf, have a Grüneisen parameter of 1.22, and add 2.4 × 10⁻⁶/K to the mean coefficient. For the middle third (355 cm⁻¹, 81% on O) those are 1.05 and 1.7, and for the highest (642 cm⁻¹, 93% on O) 1.41 and 1.4.", "If the cell were held, the thermal pressure would grow by 3.37 across c and 3.57 along c, in MPa/K. The compliances that turn that into strain, at the volume of 0 K, are S₁₁ + S₁₂ = 2.20, S₁₃ = −0.95 and S₃₃ = 4.21 per TPa.", "Zero-point motion changes the static crystal's volume by +0.67%, and warming to 300 K by a further +0.27%. That takes the bulk modulus from the static crystal's 212.8 GPa to 204.6. The heat capacity at 300 K is 18.4 J/(K·mol of atoms) at constant volume, and 18.5 at constant pressure."], "on_the_method": {"caveats": ["The phonons are on a dense mesh, with the crystal pulled and pushed a little. The axes are those of its cell in I4_1/a, with a = 4.89 and c = 10.58 Å. The values along them are very unsure: the length of our pulls alone can part two equivalent directions by 10 × 10⁻⁶/K, as it did when hcp Zr was treated as orthorhombic. It leaves out electrons, spins, defects, melting and other changes of phase, and any anharmonicity beyond the modes' shift with strain."]}}, "run_times": {"this_calculation": ["The learned potential PET-OMat, relaxation (12 atoms): 12 s on 4 vCPUs (AMD EPYC).", "The learned potential PET-OMat, relaxation, and quasi-harmonic phonons in supercells (12-atom unit cell): 74 s on 4 vCPUs (AMD EPYC).", "Together these used 5.7 vCPU-minutes."]}}